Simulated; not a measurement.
{"formula": "RbLi2YCl6", "space_group": "R-3", "property": "electric field gradients and quadrupole couplings", "method": {"name": "r²SCAN+rVV10", "program": "dft", "known_error": "In our tests on 74 crystals, 83 quadrupole couplings of various elements lay typically 10% from the measured ones, and within 25% four times in five, though small ones can be far off."}, "notes": ["The gradients are for atoms at rest. Vzz is the tensor's principal value of largest size. A coupling is the size of eQVzz/h, for the isotope's tabulated quadrupole moment Q (Stone, IAEA, INDC(NDS)-0833, 2021).", "The remaining notes are on the crystal's structure and ground state.", "The gap of a halide in r²SCAN+rVV10 is typically 25 to 35% too narrow, by our tests."], "values": {"sites": {"Rb": {"Vzz_1e21_V_per_m2": -4.27, "asymmetry": 0.0, "isotope": "87Rb", "quadrupole_coupling_size_MHz": 13.8, "highest_NQR_line_MHz": 6.89}, "Li": {"Vzz_1e21_V_per_m2": 0.0}, "Y": {"Vzz_1e21_V_per_m2": 2.22, "asymmetry": 0.0}, "Cl": {"Vzz_1e21_V_per_m2": 2.03, "asymmetry": 0.25, "Vzz_axis": "towards a neighbouring Y", "isotope": "35Cl", "quadrupole_coupling_size_MHz": 4.02, "highest_NQR_line_MHz": 2.03}}}, "structure": {"cell": {"a": 6.509, "c": 23.303}, "sites": [["Rb", "3a", 0, 0, 0], ["Li", "6c", 0, 0, 0.1709], ["Y", "3b", 0, 0, 0.5], ["Cl", "18f", -0.0011, 0.3387, 0.5615]], "relaxed_in": "r²SCAN+rVV10", "starting_structure": "a calculated one from the Alexandria database"}, "ground_state": {"method": "r²SCAN+rVV10", "program": "dft", "energy_above_hull_meV_per_atom": 34, "magnetic_order": "none"}, "notes_on_the_results": {"notes": ["By Löwdin's projections, Cl's p orbital along the axis of Vzz holds 1.83 electrons, and the two across it 1.89 each on average. These counts move charge from anions to cations, so they compare only between sites with like neighbours, and to about 0.03 electron. In our tests an imbalance of under 0.2 electron followed the gradient poorly.", "At Li, Vzz is under 0.005 in size, and is counted as zero."]}, "run_times": {"this_property": ["r²SCAN+rVV10 single point with electric field gradients (10 atoms, 196 k-points): 6 s on 16 vCPUs (Intel Xeon).", "r²SCAN+rVV10 single point (10 atoms, 196 k-points): 10 s on 16 vCPUs (Intel Xeon).", "Together these used 4.3 vCPU-minutes."]}}